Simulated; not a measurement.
{"formula": "KZn2PuCl8", "space_group": "R-3", "property": "refractive index and optical absorption", "method": {"name": "r²SCAN+rVV10 by independent particles, moved to HSE06's gap, without excitons, local fields, phonons or spin–orbit coupling", "program": "dft", "known_error": "We have no test on magnets, and in our tests on 54 other crystals with direct gaps over 1.2 eV, it missed the refractive index measured below the gap by 3% on average."}, "notes": ["Spin–orbit coupling, which is left out, splits a partly filled f shell, and may change the gap and this spectrum markedly.", "The onsets share the error of HSE06's gap. We have no test on such magnets, and in our tests on four magnetic dioxides of actinides HSE06 missed the measured gap by 0.3 eV on average.", "Coordinates of k are in the reciprocal axes of the conventional cell.", "The remaining notes are on the crystal's structure and ground state.", "A partly filled 5f shell has several states in r²SCAN, and a calculation can end in one that is up to 0.1 eV per atom above the lowest, with another gap and another ranking of the magnetic orders.", "r²SCAN puts the filled 5f levels of plutonium too high and the empty ones too low, so the real gap may be much wider than r²SCAN's, as it was by 1.5 to 2 eV in our tests of three dioxides.", "With spin–orbit coupling a gap in r²SCAN+rVV10 is usually too narrow, so it needn't be nearer the real one than the gap without.", "r²SCAN+rVV10 can choose the wrong magnetic order, or give one to a crystal that really has none."], "caution": "Some of these results are doubtful; see the notes after them.", "values": {"refractive_index_at_long_wavelengths": 1.69, "electronic_permittivity": 2.85, "refractive_index_at_589_nm": 1.71, "refractive_index_at_589_nm_by_polarisation": {"across c": 1.7, "along c": 1.72}, "birefringence_at_long_wavelengths": 0.018, "birefringence_at_589_nm": 0.019, "abbe_number": 52, "onset_of_direct_absorption_at_1_per_μm_eV": 5.66, "onset_above_band_gap_eV": 2.0, "onset_of_direct_absorption_at_10_per_μm_eV": 6.27, "direct_absorption_at_589_nm_per_μm": 0, "efficiency_of_an_ideal_solar_cell_0.5_μm_thick_by_direct_absorption_percent": 0.1}, "structure": {"cell": {"a": 6.332, "c": 27.511}, "sites": [["K", "3a", 0, 0, 0], ["Zn", "6c", 0, 0, 0.2564], ["Pu", "3b", 0, 0, 0.5], ["Cl", "6c", 0, 0, 0.3356], ["Cl", "18f", 0.0088, 0.3206, 0.8918]], "relaxed_in": "r²SCAN+rVV10", "starting_structure": "a calculated one from the Alexandria database"}, "ground_state": {"method": "r²SCAN+rVV10", "program": "dft", "energy_above_hull_meV_per_atom": 63, "magnetic_order": "ferromagnetic", "kind_of_order_is_decided_in_this_method": false}, "notes_on_the_results": {"notes": ["Every transition is moved up by 2.62 eV, which makes the least direct gap 3.69 eV, as in HSE06. The band gap in HSE06 is 3.67 eV, and without phonons nothing is absorbed between the two.", "The transition across r²SCAN+rVV10's least direct gap, at the zone-boundary point k = (0.5, 0, 0.5), is forbidden or nearly so: its Kane energy 2|p|²/m is under 0.01 eV. No transition at that point up to 3.0 eV higher has a mean Kane energy of 1 eV.", "Direct absorption that is under 1 per μm, but can still matter in a thick piece, begins at the least direct gap of 3.69 eV.", "Some polarisation reaches 1 per μm at 4.65 eV, but from 4.69 to 5.03 eV none does, and only at 5.77 eV do they all. By axis, it is first reached at 4.67 eV across c and 5.04 eV along c. In between, the strongest absorption falls back to 0.00 per μm, at 4.86 eV.", "Up to 11 eV, the mean ε₂, smoothed by 0.1 eV, has a peak of 0.91 at 6.8 eV.", "The shift exceeds the gap that it corrects, so the strength of the absorption near the edge is uncertain. Where that absorption is strong, the index is uncertain too, even at long wavelengths. In a magnet one shift for all transitions is crude, and those within an ion's own shell, which colour many such crystals, are missing. Its magnetic order, with its orbitals, has less symmetry than the given structure, and so adds to any difference between polarisations. Domains, or warmth, would average that part out. With Pu, spin–orbit coupling could lower the edge by anything from almost nothing to about 1.2 eV, and no value from this spectrum is corrected for that. If p, d or f levels of Pu form a band edge, spin–orbit coupling mixes them, which can brighten a weak or forbidden transition, though not one that parity forbids, and can shrink the spread between polarisations. r²SCAN+rVV10 misplaces the f levels of Pu, so the transitions from or to them are unreliable.", "The order of its spins splits polarisations that the given structure makes alike, so the spread of the onsets is unsure, and the birefringence may owe something to that order.", "A weaker band lies below the main absorption, and the onset at 1 per μm may be either's.", "The remaining notes are on the crystal's structure and ground state.", "The ground state's moments on plutonium are the spins alone, without the orbital moments that spin–orbit coupling brings. The real moments on plutonium, and their order, may be quite different, or they may vanish.", "The magnetic order is undecided, since the lowest states are too close to rank with confidence.", "A distortion to a lower symmetry strains the crystal by up to 0.3% and shifts atoms by up to 0.01 Å, which is averaged out in the structure that is given."]}, "run_times": {"this_property": ["HSE06 single point, 2 runs (12 atoms, 32 k-points, spin-polarised): 9.1 to 13 min each on 16 vCPUs (Intel Xeon).", "PBEsol+U single point, 2 runs (12 atoms, 12 k-points, spin-polarised): 20 to 61 s each on 4 vCPUs (Intel Xeon).", "PBEsol+U search for the lowest filling of the orbitals (12 atoms, 12 k-points, spin-polarised, light settings): 63 s on 4 vCPUs (Intel Xeon).", "r²SCAN+rVV10 single point with independent-particle optics, 2 runs (12 atoms, 140 k-points, spin-polarised): 3.9 min (1 k-point for the optics, 31 empty bands) and 12 min (70 empty bands, k·p interpolation between the k-points) on 16 vCPUs (Intel Xeon).", "Together these used 10 vCPU-hours."]}}